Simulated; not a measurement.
{"film": "amorphous In–Ga–Zn oxide (In:Ga:Zn = 1:3:6)", "atoms_in_a_cell": {"In": 7, "Ga": 21, "Zn": 42, "O": 84}, "method": "Plane-wave PAW calculations in our DFT code, on periodic amorphous cells of about 72 metal atoms, which a learned potential quenched and r²SCAN relaxed. The other methods are single points there, and the nuclei are at rest. DD-PBE0 has 1/ε∞ of exact exchange, and HISS is a double range-separated hybrid. DD-RSH-CAM has Thomas and Fermi's range here, counting the d shells, which isn't fitted to ε(q) as the published method's is. In the gaps that share is 0.288 and that range 1.29 Å⁻¹, while for ε∞ DD-PBE0's share is 1.11 over r²SCAN's ε∞ of the cell. The structures are from the one k-point (¼, ¼, ¼), and the levels and masses from a 2×2×2 mesh that includes Γ. Permittivities are by perturbation theory, with the field on a shifted 2×2×2 mesh. The middle of the smooth cutoff is at 540 eV, or 510 in the hybrids and 570 in TASK, and the ageing's trials were at 330.", "film's_making": "The film is modelled by 8 cubic, periodic and stoichiometric cells of 154 atoms, with no surface and no hydrogen of their own. A learned potential cooled each from a melt, at 10 K/ps from 1,900 to 700 K, at no pressure. r²SCAN relaxed the cells to zero pressure, though a cube keeps a shear stress of about 1 GPa, and aged them: it put a vacancy (neutral, and +2) or a proton at each O, or a hydride beside each metal atom, relaxed, undid that and relaxed again, and kept any form that was over 0.04 eV lower with no O–O or metal–metal bond. A wider search can still find lower ones. A sputtered or ALD film isn't made so, and its structure may differ.", "definitions": "The gap is from the highest filled level to the lowest empty one. The former is a localised tail state, so it isn't a Tauc gap. An edge's zero is the electrostatic potential within 0.5 Å of the O nuclei, less the free atom's, as a mean. It depends on the PAW datasets, so only changes between films in one method mean anything. Those aren't band offsets, since the zero moves with O's neighbours, as a core level does. The mass is the mean of three at the conduction band's minimum, with no carriers. The ions' part is harmonic and at fixed strain, and one soft mode can raise it greatly, so a film's is its cells' median. A metal atom is bonded to each O within 2.65 Å for In, 2.4 for Ga and 2.5 for Zn. The number of atoms that a state is spread over is the inverse of the sum of their shares' squares. Bragg strength is the mean of the three largest |⟨exp(ik·r)⟩|², and crystal-like atoms are counted by Steinhardt's q₆, each for the more ordered of the cations and the anions. A cell that passed 0.35 or 25% was dropped.", "known_errors": "In one cell of InGaZnO₄, Γ alone gave gaps within 0.05 eV (1.1%) of this mesh's in r²SCAN, TASK, HSE06, PBE0, DD-RSH-CAM and G₀W₀, and finer meshes raised r²SCAN's ε∞ by 0.4%. G₀W₀'s gap there, at Γ, was 21% wider from HSE06 than from r²SCAN. Before any ageing, eight cells of InGaZnO₄ that were three times as large had mean gaps at Γ 11 ± 4% narrower in r²SCAN and 7 ± 2% in HSE06 than eight of this size (with standard errors). So the gap isn't converged in size, probably since a larger cell holds a deeper tail state. In r²SCAN those cells were 1.3 ± 0.8% denser, and their mean bonds 0.1 to 0.2% longer. For ten cells drawn at random across the films, r²SCAN in VASP (at 600 eV, with its own PAW datasets) gave gaps at Γ 1.2 to 2.7% narrower than our DFT code's, and pressures of 0.8 to 1.1 GPa, which our DFT code's stiffnesses turn into 0.8 to 1.2% more volume. With harder datasets, at 750 eV and Γ alone, one of them had −0.6 GPa.", "lab_check": "Against measured films, r²SCAN's densities of InGaZnO₄, In₂O₃ and Ga₂O₃ were 2.3% off and the peaks of six bond lengths 0.9% (root mean squares), within our bars of 5 and 2%. Ten measured gaps, of eight compositions from In:Ga:Zn 1:0:1 to Ga₂O₃, were compared with the nearest of ours. On average HSE06's were 21% too narrow, which misses our bar of 15%, r²SCAN's 56%, TASK's 25% and those of G₀W₀ on r²SCAN 6%, while HISS's were 8% too wide, DD-PBE0's 9% and DD-RSH-CAM's 34%. A measured gap is an extrapolated onset, which leaves out the tail states that set these. HSE06's changes with composition were off by 18% of the measured changes (0.14 eV), within our bar of 50%. With no bar set, for InGaZnO₄ and Ga₂O₃ the root of DD-PBE0's ε∞ was 3 to 5% under the refractive index at 620 to 980 nm, and that ε∞ with the ions' part was 1 and 10% over the static permittivity. The masses and edges weren't checked.", "cell": 3, "structure_in_r²SCAN": {"cube's_side_Å": 12.533, "positions_Å": ["In 8.408 8.042 11.934", "In 11.936 12.255 12.338", "In 3.474 8.868 2.655", "In 5.106 6.309 12.248", "In 6.436 8.975 5.328", "In 8.271 4.470 0.558", "In 8.456 0.962 7.634", "Ga 7.998 5.433 9.823", "Ga 8.107 5.860 3.921", "Ga 12.356 5.507 0.207", "Ga 8.203 2.558 10.510", "Ga 4.061 10.626 9.944", "Ga 4.269 1.798 4.299", "Ga 11.129 5.854 5.419", "Ga 8.950 4.433 6.979", "Ga 9.239 10.691 7.274", "Ga 10.812 8.878 4.595", "Ga 12.198 12.224 7.291", "Ga 5.682 9.829 0.165", "Ga 0.484 6.916 10.114", "Ga 2.167 12.371 3.393", "Ga 2.521 5.285 4.163", "Ga 3.682 3.905 6.930", "Ga 8.996 11.425 4.480", "Ga 6.099 5.944 7.472", "Ga 4.725 0.946 8.089", "Ga 11.462 0.814 3.033", "Ga 5.666 0.300 11.213", "Zn 0.294 7.362 3.080", "Zn 10.379 0.188 9.940", "Zn 0.760 4.590 7.878", "Zn 2.434 4.126 11.533", "Zn 6.548 3.434 5.375", "Zn 5.103 3.712 9.688", "Zn 1.668 9.223 8.152", "Zn 9.566 2.123 4.627", "Zn 8.039 10.990 10.554", "Zn 12.061 4.049 2.918", "Zn 9.800 10.325 0.403", "Zn 6.065 11.428 2.902", "Zn 4.769 0.934 1.503", "Zn 6.432 12.530 5.671", "Zn 1.014 11.521 9.994", "Zn 2.679 6.069 1.613", "Zn 3.445 6.031 9.506", "Zn 10.393 6.694 2.234", "Zn 8.087 8.858 2.726", "Zn 1.001 2.556 5.053", "Zn 12.199 8.668 0.067", "Zn 10.727 2.560 0.175", "Zn 1.303 9.782 5.350", "Zn 8.356 8.293 8.448", "Zn 5.321 6.472 4.079", "Zn 0.267 10.363 2.467", "Zn 1.925 1.363 7.417", "Zn 11.033 9.444 9.997", "Zn 3.862 11.451 5.659", "Zn 5.953 8.252 10.050", "Zn 3.634 7.459 6.030", "Zn 8.145 0.599 0.368", "Zn 5.460 4.225 2.363", "Zn 2.921 8.375 11.795", "Zn 11.433 2.731 7.078", "Zn 6.447 10.583 7.916", "Zn 11.667 8.773 7.339", "Zn 2.682 11.091 0.550", "Zn 2.613 1.111 11.748", "Zn 10.781 4.329 9.999", "Zn 0.257 2.011 9.937", "Zn 7.275 1.884 2.683", "O 6.228 4.938 0.780", "O 7.803 9.335 6.924", "O 0.331 12.166 3.244", "O 11.605 5.886 3.656", "O 9.800 0.260 3.642", "O 11.326 1.058 1.256", "O 2.482 1.378 4.349", "O 4.427 1.191 12.176", "O 6.696 0.277 1.696", "O 4.120 2.618 8.484", "O 5.205 9.634 8.979", "O 4.548 8.265 4.289", "O 0.022 9.130 3.960", "O 0.250 10.487 6.937", "O 3.234 5.505 5.821", "O 1.922 3.258 6.915", "O 12.002 3.373 8.849", "O 1.489 12.098 11.866", "O 7.113 4.505 6.929", "O 1.274 4.021 3.825", "O 11.685 10.432 0.892", "O 5.600 7.199 6.296", "O 9.476 3.590 11.421", "O 3.936 10.137 11.800", "O 8.446 2.474 1.217", "O 10.429 12.192 7.804", "O 5.143 10.044 1.898", "O 7.014 3.880 9.962", "O 9.417 5.084 8.674", "O 7.660 2.132 4.516", "O 12.531 8.329 9.022", "O 9.262 1.702 9.330", "O 4.161 4.759 11.041", "O 9.507 2.675 6.619", "O 0.018 1.273 6.308", "O 10.057 9.302 8.303", "O 6.403 11.193 11.671", "O 4.197 7.416 10.546", "O 9.300 11.904 11.857", "O 3.421 0.209 7.033", "O 8.283 6.030 11.536", "O 3.987 5.311 2.961", "O 0.736 0.438 8.712", "O 11.854 4.644 6.518", "O 4.576 5.143 8.152", "O 8.828 5.653 2.226", "O 8.012 11.514 8.659", "O 8.178 9.451 0.935", "O 7.283 7.541 3.933", "O 2.346 10.296 9.501", "O 6.537 4.902 3.998", "O 1.801 2.533 10.900", "O 4.704 12.400 9.669", "O 1.592 5.805 9.136", "O 11.391 2.463 3.919", "O 9.275 5.407 5.364", "O 11.156 7.629 5.914", "O 1.885 9.660 1.601", "O 6.375 1.071 7.313", "O 12.015 7.067 1.228", "O 4.673 3.001 5.618", "O 9.947 8.394 3.096", "O 7.173 1.296 11.281", "O 8.306 12.114 6.046", "O 6.231 8.130 12.128", "O 7.880 9.039 10.178", "O 11.842 5.718 10.960", "O 3.757 7.493 0.887", "O 5.550 10.701 6.178", "O 5.089 0.095 4.305", "O 2.629 10.804 4.330", "O 1.620 5.138 0.369", "O 11.428 1.405 11.160", "O 7.530 10.453 3.856", "O 11.416 4.189 1.076", "O 7.048 6.759 8.887", "O 5.125 2.393 2.752", "O 1.101 7.929 11.528", "O 10.121 10.327 5.464", "O 10.405 8.727 11.683", "O 11.660 11.223 10.409", "O 2.099 6.972 3.326", "O 3.103 12.499 1.829", "O 2.199 8.526 6.519"], "greatest_shear_stress_from_being_held_cubic_GPa": 1.2}, "network_in_r²SCAN": {"percent_of_atoms_by_their_number_of_bonds": {"In": {"5": 71, "6": 29}, "Ga": {"4": 90, "5": 5, "6": 5}, "Zn": {"3": 5, "4": 86, "5": 10}, "O": {"3": 50, "4": 50}}, "bonds'_quartiles_Å": {"In–O": [2.109, 2.143, 2.206], "Ga–O": [1.836, 1.855, 1.89], "Zn–O": [1.936, 1.974, 2.031]}, "percent_of_linked_polyhedra_that_share": {"a corner": 88, "an edge": 11, "a face": 1}, "radius_of_a_cell's_widest_void_to_the_nuclei_Å": 2.8, "Bragg_strength": 0.18, "percent_of_crystal-like_atoms": 0, "mean_Bader_charges_e": {"In": 1.94, "Ga": 1.94, "Zn": 1.31, "O": -1.3}}, "edge_states_in_HSE06": {"highest_filled": {"atoms_that_it_is_spread_over": 11, "percent_on": {"In": 1, "Ga": 1, "Zn": 19, "O": 80}}, "lowest_empty": {"atoms_that_it_is_spread_over": 136, "percent_on": {"In": 9, "Ga": 14, "Zn": 29, "O": 48}}}, "warnings_on_these_values": ["permittivities: soft_polar_mode"], "values": {"gap, in eV": {"r²SCAN": 1.51, "TASK": 2.54, "HSE06": 2.72, "HISS": 3.64, "DD-PBE0": 3.8, "DD-RSH-CAM": 4.66, "G₀W₀ on r²SCAN": 3.3}, "valence edge against a reference at the O atoms, in eV": {"r²SCAN": -10.08, "TASK": -10.58, "HSE06": -10.98, "HISS": -12.0, "DD-PBE0": -11.67, "DD-RSH-CAM": -12.56}, "conduction edge against a reference at the O atoms, in eV": {"r²SCAN": -8.57, "TASK": -8.03, "HSE06": -8.25, "HISS": -8.35, "DD-PBE0": -7.87, "DD-RSH-CAM": -7.9}, "electron's effective mass, in m₀": {"r²SCAN": 0.248, "TASK": 0.309, "HSE06": 0.279}, "optical permittivity ε∞": {"r²SCAN": 3.87, "DD-PBE0": 3.42}, "ions' part of the static permittivity": {"r²SCAN": 7.6}, "density, in g/cm³": {"r²SCAN": 5.36}, "mean In–O bond, in Å": {"r²SCAN": 2.165}, "mean Ga–O bond, in Å": {"r²SCAN": 1.871}, "mean Zn–O bond, in Å": {"r²SCAN": 1.994}, "mean number of bonds of In": {"r²SCAN": 5.29}, "mean number of bonds of Ga": {"r²SCAN": 4.14}, "mean number of bonds of Zn": {"r²SCAN": 4.05}, "mean number of bonds of O": {"r²SCAN": 3.5}}, "ageing_in_r²SCAN": {"trials": 322, "of_which_lowered_the_cell": 0, "lower_forms_taken": 0, "each_cell's_fall_in_energy_eV": [0.0], "like_trials_afterwards_at_random_sites": 24, "falls_of_over_0.04_eV_in_those": []}, "note_on_the_runs": "A run of the ageing, or of its test, holds dozens to hundreds of relaxations, of which only the longest gives the steps and atoms below. A figure in a warning there is one run's.", "run_times": ["anneals by molecular dynamics, and relaxations with a learned potential, and not DFT, 7 runs (154 atoms): 130 to 1,125 s each on one shared H100.", "r²SCAN relaxation of the atoms and the volume, in our DFT code (154 atoms): 54 s on 16 vCPUs (Intel Xeon).", "r²SCAN relaxations that age the cell, in our DFT code, 2 runs (155 atoms): 206 to 1,222 s each on one H200.", "permittivities by perturbation theory, in r²SCAN and then DD-PBE0, in our DFT code (154 atoms): 147 s on one H200.", "single points in r²SCAN, TASK, HSE06, HISS, DD-PBE0, DD-RSH-CAM, with the search for lower states, in our DFT code (154 atoms): 163 s on one H200.", "G₀W₀ on r²SCAN, in our DFT code (154 atoms): 38 s on one H200.", "effective masses by perturbation theory, in r²SCAN, TASK and HSE06, in our DFT code (154 atoms): 22 s on one H200.", "r²SCAN relaxations that test the cell's ageing, in our DFT code (153 atoms): 78 s on one H200."]}